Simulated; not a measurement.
{"formula": "WSeS", "space_group": "P-3m1", "property": "point defect", "of": {"defect": "N on Se's site"}, "method": {"name": "HSE06 supercell at one k-point, with the atoms held where r²SCAN+rVV10 left them after a search in PBEsol, and corrected for its size", "program": "VASP 6.6.1, with our DFT code for the band gap and the permittivities, and pydefect 0.10.1 for the correction", "known_error": "Only two deep acceptors' levels were checked, which were 0.06 and 0.13 eV deeper than measured."}, "notes": ["Charges from +1 to −1 were calculated, in a supercell of 54 atoms whose images lie 9.7 Å apart. There, at one mean-value k-point, away from Γ, VASP relaxed six defect structures with PBEsol, and then, with r²SCAN+rVV10, the best at each charge that the defect held. A relaxation stops, often at its first step in the second functional, once it is predicted to gain under 4 meV more in the first or 8 meV in the second, and that gain is counted. One that runs out of steps may have up to 50 meV left. The size correction (after Kumagai and Oba) uses a static permittivity of 5.9 to 14.1 by axis.", "Only the nearest neighbours are listed, so longer bonds may be left out."], "caution": "Some of these results are doubtful; see the notes after them.", "values": {"host_band_gap_eV": 1.39, "stable_charges": [0, -1], "transition_levels": [{"charges": "0/-1", "above_valence_band_eV": null, "below_conduction_band_eV": null}]}, "structure": {"cell": {"a": 3.234, "c": 12.83}, "sites": [["W", "2d", "1/3", "2/3", 0.2402], ["Se", "2d", "1/3", "2/3", 0.6274], ["S", "2d", "1/3", "2/3", 0.879]], "relaxed_in": "r²SCAN+rVV10", "starting_structure": "a calculated one from the Materials Project"}, "ground_state": {"method": "r²SCAN+rVV10", "program": "our DFT code", "energy_above_hull_meV_per_atom": 11, "magnetic_order": "none"}, "notes_on_the_results": {"notes": ["VASP then ran HSE06 on two of the defect's structures and on the perfect cell, with the atoms held. Those are the states that were stable in r²SCAN or might become so, and the hybrid hasn't tested any other charge. The valence-band top is the perfect cell's highest level, moved by r²SCAN's step from its k-point to the true top, and the gap of 1.4 eV is HSE06's by our DFT code. These values leave out spin–orbit coupling, which narrows the ground state's gap by 0.05 eV.", "A carrier is widely spread in the hybrid. In so small a cell its exchange with itself and the size correction then make its level too deep, so that isn't settled. In our tests such acceptors came out 0.15 to 0.35 eV deeper than measured.", "As the Fermi level rises through the gap, the defect's charge goes from 0 to −1. (0/−1) isn't settled, and came out 0.47 eV above the valence-band top and 0.92 eV below the conduction-band bottom. No positive state was found to be stable in the gap.", "Counting from the valence-band top, the study from r²SCAN+rVV10's energies, in the same gap, has (0/−1) at 0.21 eV.", "At a charge of −1, it has 3 W at 2.03 Å, where Se had 3 W at 2.52 Å, and lies 0.6 Å off the site. At a charge of 0, with one unpaired electron and 60% of the atoms' spin on three W and one N, it has 3 W at 2.02 Å, where Se had 3 W at 2.52 Å, and lies 0.7 Å off the site.", "At a charge of 0 a carrier has a wide orbital, which in so small a cell gains up to 0.13 eV too much by exchange with itself, so it may be bound that much less.", "The remaining notes are on the crystal's structure and ground state.", "Only estimates put some other structures of this formula higher, so one may still be lower. They rest on stored DFT results in VASP's r²SCAN+rVV10, shifted by a fit to the scale of our DFT code's r²SCAN+rVV10. Only the shift depends on structures that a learned potential relaxed.", "At its size, the gap in r²SCAN+rVV10 is typically 20 to 40% too narrow, by our tests, and can be under half the real one."]}, "run_times": {"this_property": ["Our DFT code, r²SCAN single point, 2 runs (6 atoms): 6 s (98 k-points) and 8 s (432 k-points) on 4 vCPUs (AMD EPYC).", "Our DFT code, r²SCAN single point with band energies, 4 runs (6 atoms): from 5 s (225 k-points, bands at 4 k-points) to 11 s (98 k-points, bands at 96 k-points) on 4 vCPUs (AMD EPYC), summing to 30 s.", "Our DFT code, HSE06 single point with band energies (6 atoms, 225 k-points, bands at 4 k-points): 71 s on 16 vCPUs (Intel Xeon).", "Our DFT code, r²SCAN DFPT Γ-point phonons, permittivity and Born charges with their ground state (6 atoms, 225 k-points, further k-points of its own for the field's response): 32 s on 4 vCPUs (AMD EPYC 9R45).", "pydefect, finite-size charge corrections, 10 runs: 2 to 4 s each on 4 vCPUs, summing to 27 s.", "Its runs, timed or not, include those on the perfect crystal, and the semilocal search for the defect's structures."]}}